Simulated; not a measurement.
{"formula": "Pd2HfGa", "space_group": "Fm-3m", "property": "relaxed structure and ground state", "method": {"name": "r²SCAN-L", "program": "VASP 6.6.1", "in_general": "The crystal is relaxed with density functional theory in VASP, a plane-wave PAW code, using r²SCAN-L, a meta-GGA functional that takes the density's Laplacian in place of the orbitals' kinetic energy, with spin. DFT starts from a learned potential's guess (PET-MAD or PET-OMat) where that lies near the starting structure, and from the starting structure too where the guess goes far. A few collinear magnetic orders are tried wherever a moment survives, and the relaxation keeps the starting symmetry unless such an order lowers it. All this is at 0 K, for perfectly ordered crystals, without zero-point energy, spin–orbit coupling, a Hubbard U or long-range dispersion forces. VASP gives the energies, forces and stresses, and our own optimiser moves the atoms and the cell, with the stress corrected for the finite cutoff. With moments it converges badly in VASP at these settings. In our tests on 16 small magnets a tenth of its runs failed, and only four crystals had a result after four or more hours on 16 CPUs. Four elements that it doesn't take here converged in it to energies that seem too low by over 0.1 eV per atom, and a compound could do the same.", "caveats": ["In our tests this functional took one or more elements, which it isn't run on, to energies that seem too low by over 0.1 eV per atom. A compound could do the same."]}, "structure": {"cell": {"a": 6.409}, "sites": [["Pd", "8c", 0.25, 0.25, 0.25], ["Hf", "4a", 0, 0, 0], ["Ga", "4b", 0.5, 0.5, 0.5]], "relaxed_in": "r²SCAN-L", "starting_structure": "a calculated one from the Alexandria database", "before_relaxation": {"space_group": "Fm-3m", "cell": {"a": 6.421}, "sites": [["Pd", "8c", 0.25, 0.25, 0.25], ["Hf", "4a", 0, 0, 0], ["Ga", "4b", 0.5, 0.5, 0.5]]}}, "values": {"volume_Å3_per_atom": 16.45, "density_g_per_cm3": 11.63, "formation_energy_eV_per_atom": -0.67, "band_gap_eV": 0.0, "magnetic_order": "none"}, "notes_on_the_results": {"notes": ["Relaxed Pd₂HfGa: space group Fm-3m, 4 atoms in the primitive cell, 16.45 Å³ per atom, 11.63 g/cm³", "Neighbours: Pd has 4 Ga at 2.78 Å, 4 Hf at 2.78 Å and 6 Pd at 3.20 Å. Hf has 8 Pd at 2.78 Å and 6 Ga at 3.20 Å. Ga has 8 Pd at 2.78 Å and 6 Hf at 3.20 Å.", "Formation energy: −0.670 eV per atom, from fcc Pd (space group Fm-3m, ferromagnetic in r²SCAN-L, unlike the real metal), hcp Hf (space group P6_3/mmc) and α-Ga (space group Cmce).", "Magnetism: no moments. No lower state came from starting with parallel spins.", "Band gap (r²SCAN-L): none, so it is a metal. The density of states at the Fermi level, averaged over about 0.1 eV, is 0.57 per eV per atom."]}, "run_times": {"this_calculation": ["The learned potential PET-MAD, first guess at the structure, which DFT may not use (4 atoms): 13 s on 4 vCPUs (Intel Xeon).", "VASP, r²SCAN-L single point, 3 runs (4 atoms, light settings): from 54 s (4×4×4 k-mesh, spin-polarised) to 2.8 min (7×7×7 k-mesh, spin-polarised) on 4 vCPUs, summing to 5.0 min.", "The learned potential PET-OMat, finite-difference Hessian to precondition DFT's relaxation, 2 runs (4 atoms): 7 to 8 s each on 4 vCPUs (Intel Xeon).", "VASP, r²SCAN-L relaxation (4 atoms, 7×7×7 k-mesh, 2 steps): 2.1 min on 4 vCPUs (Intel Xeon).", "VASP, r²SCAN-L relaxation (4 atoms, 12×12×12 k-mesh, 3 steps): 6.7 min on 16 vCPUs (AMD EPYC).", "VASP, r²SCAN-L single point with band energies (4 atoms, 9×9×9 k-mesh, bands at 72 k-points): 3.2 min on 4 vCPUs (AMD EPYC).", "Together these used 2.5 vCPU-hours."]}}